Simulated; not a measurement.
{"formula": "MgIrF6", "space_group": "R-3", "property": "Mössbauer parameters", "of": {"nucleus": "193Ir"}, "method": {"name": "r²SCAN", "program": "dft", "known_error": "These runs use the DFT code's usual PAW data, as the ground state did."}, "notes": ["The hyperfine field rests on the calculated magnetic order, leaves out its orbital and dipolar parts, which can be as large, and isn't given as a value. It has hardly been tested at this nucleus, and may be several times off.", "Spin–orbit coupling is left out, which can move the gradients at and beside Ir. In our tests it moved some heavy elements' by next to nothing, and Bi's in Bi₂Se₃ by over half.", "The gradients are those of the magnetic state, whose order, uneven filling of the orbitals or slight distortion can give a site a gradient or an asymmetry that the structure's symmetry forbids.", "The gradient at Ir depends on how its open d shell is filled, which spin–orbit coupling, left out here, can change. In our tests on four salts of Fe with nearly degenerate d orbitals, the splittings were mostly 1.6 to 3 times too large.", "The remaining notes are on the crystal's structure and ground state.", "The magnetic orders were compared without spin–orbit coupling, which is strong on Ir, and can change which is lowest.", "r²SCAN can choose the wrong magnetic order, or give one to a crystal that really has none."], "caution": "The crystal's structure or ground state is in some doubt; see the notes after the results.", "values": {"sites": {"Ir": {"isomer_shift_mm_per_s": -1.82, "quadrupole_splitting_mm_per_s": 7.0, "Vzz_1e21_V_per_m2": 45.4, "asymmetry": 0, "Vzz_axis": "along c", "contact_hyperfine_field_T": null}}}, "structure": {"cell": {"a": 5.025, "c": 13.673}, "sites": [["Mg", "3a", 0, 0, 0], ["Ir", "3b", 0, 0, 0.5], ["F", "18f", 0.0059, 0.3696, 0.2498]], "relaxed_in": "r²SCAN", "starting_structure": "a calculated one, made by putting other elements into a structure from the Materials Project or the Crystallography Open Database and relaxing it with the learned potential PET-OMat"}, "ground_state": {"method": "r²SCAN", "program": "dft", "energy_above_hull_meV_per_atom": 0, "magnetic_order": "ferromagnetic", "kind_of_order_is_decided_in_this_method": false}, "notes_on_the_results": {"notes": ["The parameters are for atoms at rest. Velocities are for the γ ray of 73 keV. The splitting has the sign of eQVzz, for the ground level's tabulated quadrupole moment Q of +751 mb (Stone, IAEA, INDC(NDS)-0833, 2021).", "At Ir the calculation gives a contact hyperfine field of −47.9 T, counted as positive along the crystal's net spin moment.", "By Löwdin's projections in the DFT code, Ir's d orbitals hold 6.67 electrons, and dxy + dx²−y² − (dxz + dyz)/2 − dz² is +0.59, with z along the axis of Vzz. These counts move charge from anions to cations, so they compare only between sites with like neighbours, and to about 0.03 electron. A positive imbalance makes Vzz more positive, but uneven p orbitals, which aren't counted, often outweigh it.", "The isomer shift is against Ir metal, from the density at the nucleus by a straight line that is fitted to the measured shifts of 7 sites. So few sites make the known error itself unsure, and five of them are complex ions, which we calculated in salts of our own choice.", "The remaining notes are on the crystal's structure and ground state.", "The magnetic order is undecided, since the lowest states are too close to rank with confidence.", "The gap depends on the order: in r²SCAN and on the same k-points, another state, with opposed spins and no net moment, has a gap that is 0.06 eV wider.", "Without a U, the gap in r²SCAN of a compound with moments on an open d shell can be several times too narrow.", "We don't give the band gap with spin–orbit coupling, which is in doubt."]}, "run_times": {"this_property": ["r²SCAN single point with electric field gradients (8 atoms, 8×8×8 k-mesh, spin-polarised): 48 s on 4 vCPUs (Intel Xeon).", "r²SCAN single point (8 atoms, 8×8×8 k-mesh, spin-polarised): 43 s on 4 vCPUs (AMD EPYC).", "Together these used 6.1 vCPU-minutes."]}}